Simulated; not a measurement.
{"formula": "Ca2Mn2Ni15", "space_group": "R-3m", "property": "plasma frequency and Fermi velocity", "method": {"name": "r²SCAN", "program": "The DFT code and BoltzTraP2 26.3.1", "known_error": "In our tests on 28 metals, its plasma frequencies missed the measured ones by 13% in the median and were mostly too high, most of all in the magnets Fe and FeSn, at 1.7 and 2.6 times the measured."}, "notes": ["BoltzTraP2 interpolated the bands from 2128 irreducible k-points. The sums over the Fermi surface are at 300 K, without spin–orbit coupling. The plasma frequency is Drude's, unscreened. All electrons are taken to have one mean free path λ, which isn't calculated. Correlations that make electrons heavier are left out.", "These are the figures of the magnetic order that is given, and can change much with that order.", "The remaining notes are on the crystal's structure and ground state.", "r²SCAN can give a metal moments that are too large, or that the real one lacks, and can choose the wrong order."], "values": {"plasma_frequency_eV": 3.32, "rms_fermi_velocity_1e5_m_per_s": 2.34, "resistivity_times_mean_free_path_1e-16_ohm_m2": 15.3, "lowest_plasma_frequency_eV": 3.28, "highest_plasma_frequency_eV": 3.38, "resistivity_times_mean_free_path_along_best_axis_1e-16_ohm_m2": 14.8, "resistivity_times_mean_free_path_along_worst_axis_1e-16_ohm_m2": 15.6, "spin_polarisation_of_current_percent": 62}, "structure": {"cell": {"a": 8.308, "c": 12.095}, "sites": [["Ca", "6c", 0, 0, 0.3494], ["Mn", "6c", 0, 0, 0.1044], ["Ni", "9d", 0.5, 0, 0.5], ["Ni", "18f", 0.2921, 0, 0], ["Ni", "18h", 0.1651, 0.8349, 0.1787]], "relaxed_in": "r²SCAN", "starting_structure": "a calculated one from the Alexandria database"}, "ground_state": {"method": "r²SCAN", "program": "dft", "energy_above_hull_meV_per_atom": 34, "magnetic_order": "ferromagnetic"}, "notes_on_the_results": {"notes": ["The plasma frequency is 3.28 eV in the ab plane and 3.38 along c, with a root mean square of 3.32.", "The resistivity times λ is 15.6 × 10⁻¹⁶ Ω m² in the ab plane and 14.8 along c, with a harmonic mean of 15.3.", "The mean plasma frequency is 2.99 eV for the majority spin and 1.44 eV for the minority spin, which add in squares. In these sums the two spins have 0.15 and 0.83 states per eV and atom, with root-mean-square velocities of 5.37 and 1.10 × 10⁵ m/s. With one relaxation time, the current's spin polarisation is 62%, in favour of the majority spin."]}, "run_times": {"this_property": ["r²SCAN single point with band energies, 25 runs (19 atoms, 400 k-points, spin-polarised): from 43 s (bands at 213 k-points) to 2.6 min (bands at 224 k-points) on 16 vCPUs, summing to 36 min.", "BoltzTraP2, band interpolation and Boltzmann transport, 5 runs (19 atoms, 26 bands): from 11 s (50 irreducible k-points) to 52 s (2,128 irreducible k-points) on 4 vCPUs (AMD EPYC), summing to 1.9 min.", "Together these used 9.8 vCPU-hours."]}}